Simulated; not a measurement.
{"material": "SnP", "structure_type": "space group Fm-3m", "space_group": "Fm-3m (225)", "method": "Plane-wave PAW DFT, on a perfect, fully ordered crystal. r²SCAN, PBEsol and RPBE each relaxed it at 0 K within its space group, and searched its primitive cell for a lower electronic or magnetic state. Each keeps its own lattice. The main method is r²SCAN, whose lattice and moments any further method takes, with no such search. Spin–orbit coupling is left out unless it's named. Each film or square line is a flawless single crystal at 295 K, with the bulk's bands, and with walls that are assumed to scatter every electron diffusely. Grain boundaries, liners, surface states and confinement are left out, so the narrowest widths only show that model's limit. It's solved in the relaxation-time approximation, in which each state takes the transport time of the nearest patch of the Fermi surface in the bulk's full Boltzmann solution for scattering by phonons. A mean is over 192 evenly spread orientations, as for long grains in series.", "lab_check": "This model passed its lab check on elemental metals' films. With diffuse faces the main method differed from 16 measured rises in resistivity of thin single-crystal films, of 6 elemental metals and nearly all from one laboratory, by 39% on average (12 too low), where our limit for passing is 50%, and gave about half of the one magnet's. It differed from 12 less certain values by a factor of 1.5 on average. An earlier study of this model missed a stricter limit on more films. Lines are unchecked. No compound has a firm check.", "conventional_cell_by_method": {"r²SCAN": {"a_A": 5.5516}, "PBEsol": {"a_A": 5.5138}, "RPBE": {"a_A": 5.6343}}, "primitive_cell_in_r²SCAN": {"vectors_A": [[0.0, 2.7758, 2.7758], [2.7758, 0.0, 2.7758], [2.7758, 2.7758, 0.0]], "fractional_sites": [["Sn", 0.0, 0.0, 0.0], ["P", 0.5, 0.5, 0.5]]}, "largest_difference_from_a_fuller_solution_on_the_Cartesian_axes_at_5_to_20_nm_percent": {"r²SCAN": 1.7, "PBEsol": 1.6, "RPBE": 1.8, "r²SCAN with spin–orbit coupling": 1.7}, "widths_nm": [2, 3, 4, 5, 7, 10, 15, 20, 30, 50], "mean_resistivity_uohm_cm": {"r²SCAN": {"bulk": 9.09, "film": [31.9, 24.8, 21.0, 18.7, 16.0, 13.8, 12.2, 11.3, 10.5, 9.9], "line": [58.5, 41.9, 33.6, 28.5, 22.8, 18.5, 15.1, 13.5, 11.9, 10.7]}, "PBEsol": {"bulk": 6.9, "film": [28.5, 21.8, 18.3, 16.1, 13.6, 11.5, 9.92, 9.11, 8.31, 7.69], "line": [54.7, 38.7, 30.7, 25.8, 20.3, 16.1, 12.9, 11.3, 9.68, 8.48]}, "RPBE": {"bulk": 10.8, "film": [34.3, 26.9, 23.0, 20.6, 17.7, 15.5, 13.8, 13.0, 12.2, 11.6], "line": [61.0, 44.1, 35.5, 30.4, 24.6, 20.2, 16.8, 15.2, 13.6, 12.4]}, "r²SCAN with spin–orbit coupling": {"bulk": 9.31, "film": [32.1, 25.0, 21.2, 18.9, 16.2, 14.1, 12.4, 11.5, 10.7, 10.1], "line": [58.7, 42.1, 33.7, 28.7, 23.0, 18.7, 15.4, 13.7, 12.1, 10.9]}}, "least_and_most_of_the_orientations_tried_in_r²SCAN_uohm_cm": {"film": {"5 nm": [13.7, 23.9], "10 nm": [11.5, 16.3], "20 nm": [10.3, 12.4]}, "line": {"5 nm": [19.6, 33.7], "10 nm": [14.4, 20.8], "20 nm": [11.7, 14.5]}}, "by_top_face_in_r²SCAN_uohm_cm": {"(001), with the current along [110]": {"film": {"5 nm": 13.7, "10 nm": 11.5, "20 nm": 10.3}, "line": {"5 nm": 28.6, "10 nm": 18.6, "20 nm": 13.6}}, "(001), with the current at right angles to [110]": {"film": {"5 nm": 13.7, "10 nm": 11.5, "20 nm": 10.3}, "line": {"5 nm": 28.6, "10 nm": 18.6, "20 nm": 13.6}}, "(110), with the current along [1-10]": {"film": {"5 nm": 23.9, "10 nm": 16.3, "20 nm": 12.4}, "line": {"5 nm": 28.6, "10 nm": 18.6, "20 nm": 13.6}}, "(110), with the current at right angles to [1-10]": {"film": {"5 nm": 14.9, "10 nm": 12.0, "20 nm": 10.5}, "line": {"5 nm": 19.6, "10 nm": 14.4, "20 nm": 11.7}}, "(111), with the current along [10-1]": {"film": {"5 nm": 21.1, "10 nm": 15.0, "20 nm": 11.8}, "line": {"5 nm": 28.9, "10 nm": 18.8, "20 nm": 13.7}}, "(111), with the current at right angles to [10-1]": {"film": {"5 nm": 21.1, "10 nm": 15.0, "20 nm": 11.8}, "line": {"5 nm": 30.2, "10 nm": 19.2, "20 nm": 13.8}}}, "mean_resistivity_of_a_10_nm_line": {"range_across_methods_as_percent_of_their_mean": 22.0, "over_copper's_in_the_same_functional": {"r²SCAN": 2.27, "PBEsol": 2.01, "RPBE": 2.32, "r²SCAN with spin–orbit coupling": 2.3}}, "mean_resistivity_of_a_5_nm_line": {"range_across_methods_as_percent_of_their_mean": 16.0, "over_copper's_in_the_same_functional": {"r²SCAN": 1.97, "PBEsol": 1.8, "RPBE": 1.97, "r²SCAN with spin–orbit coupling": 1.98}}, "run_times": ["r²SCAN relaxation of the crystal, with a search for lower electronic states, in the DFT code (2 atoms): 10 s on 32 vCPUs (AMD EPYC).", "PBEsol relaxation of the crystal, with a search for lower electronic states, in the DFT code (2 atoms): 45 s on 32 vCPUs (Intel Xeon).", "RPBE relaxation of the crystal, with a search for lower electronic states, in the DFT code (2 atoms): 53 s on 32 vCPUs (Intel Xeon).", "r²SCAN phonons and phonon-limited resistivity, in the DFT code (2 atoms): 136 s on 32 vCPUs (AMD EPYC).", "PBEsol phonons and phonon-limited resistivity, in the DFT code (2 atoms): 64 s on 32 vCPUs (AMD EPYC).", "RPBE phonons and phonon-limited resistivity, in the DFT code (2 atoms): 154 s on 32 vCPUs (Intel Xeon).", "r²SCAN with spin–orbit coupling phonons and phonon-limited resistivity, in the DFT code (2 atoms): 1,143 s on 32 vCPUs (Intel Xeon)."]}